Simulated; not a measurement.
{"material": "amorphous Sc₀.₈Tm₀.₂O₁.₀₉N₀.₂₇ on GaN", "family": "amorphous insulators on GaN and silicon carbide", "design": {"channel": "GaN", "host": "Sc", "guest": "Tm", "share": 0.2, "nitrogen": 0.2}, "what": "one cell of amorphous Sc₀.₈Tm₀.₂O₁.₀₉N₀.₂₇", "formula": "Sc36Tm9N13O48", "method": "Quenched from the melt with the learned potential PET-MAD, which also gave the vibrations, and relaxed with its cell in r²SCAN (our DFT code). The gap with vibrations is from one snapshot, so its difference from the gap at rest is noisy. A gap is at Γ. It passes over one filled level for every 20 anions, and up to as many empty ones that are spread over fewer than ten atoms. The optical permittivity is from r²SCAN in VASP.", "check_against_measurements": {"summary": "Barriers for holes were compared with 18 photoemission values from three groups, mostly of simple oxides on GaN. A change of insulator within one group's values was 0.63 eV off, against 1.03 eV for predicting no change, but among the metal oxides alone it was hardly better than predicting no change. Barriers for electrons failed the same check (1.6 eV off, no better than no change), and oxynitrides, the interface's own dipole and the other properties are unchecked.", "properties": {"barrier for holes": {"bar": "missed, with an error in a change of 0.63 eV, where 0.5 was allowed and predicting no change gives 1.03", "least_change_taken_as_resolved": "0.65 eV"}}, "failed": {"barrier for electrons": "an error in a change of 1.63 eV, against a bar of 0.50 and 1.60 for predicting no change"}}, "known_limit": "Against 12 measured cases on GaN and SiC, ten of this method's conduction edges were within about 0.8 eV, as often high as low. MgO's was about 3 eV too low, and that of an oxide of Al and Ti 1.5 eV too high. So a change in the barrier for electrons between insulators was no better than predicting none. Where our DFT code holds a lanthanide's 4f shell in the core, it uses pslibrary's PAW files with an added f projector. That projector was set by agreement with VASP, so a repeat in VASP isn't wholly independent.", "caveats": ["The learned potential treated Tm as Lu. DFT has Tm with its 4f shell in the core, so the edges leave out any 4f levels.", "By our own rule, a cell is partly crystallised if its cations' strongest Bragg peak is over half a perfect crystal's. Glassy ones have 0.15 to 0.4 of it, and some lie between.", "The hybrid's gaps of these glasses can miss those of real films by about 2 eV either way. Silica's is 9.9 eV against a measured 8.9 (Afanas'ev and Stesmans, 2000), and MgO's barriers on GaN are 2.3 eV for holes and 0.1 for electrons, against a measured 1.2 and 2.8 (Supardan and colleagues, 2019)."], "quench_ps": 14.1, "partly_crystallised": false, "gap_ev": {"r2scan": 3.085, "hse06": 3.962, "dielectric_dependent_pbe0": 4.372, "dielectric_dependent_pbe0_with_vibrations": 4.351}, "cations": {"Sc": {"anions_around": 5.722, "median_bond_angstrom": 2.139}, "Tm": {"anions_around": 5.889, "median_bond_angstrom": 2.253}}, "largest_force_left_ev_angstrom": 0.013, "structure_from_learned_potential": {"lattice_angstrom": [[11.115, 0.0, 0.0], [0.0, 11.115, 0.0], [0.0, 0.0, 11.115]], "sites_fractional": [["Sc", 0.6336, 0.9562, 0.4834], ["Sc", 0.1146, 0.8275, 0.8928], ["Sc", 0.7348, 0.2609, 0.2676], ["Tm", 0.4984, 0.4568, 0.3157], ["O", 0.2444, 0.9993, 0.6434], ["Sc", 0.1376, 0.4225, 0.867], ["Tm", 0.5789, 0.0318, 0.7503], ["Sc", 0.8735, 0.0398, 0.2129], ["N", 0.0299, 0.5186, 0.7374], ["O", 0.3719, 0.2595, 0.9604], ["O", 0.7203, 0.6202, 0.9601], ["Tm", 0.0963, 0.1308, 0.3637], ["N", 0.2588, 0.786, 0.5417], ["Sc", 0.6456, 0.568, 0.7968], ["N", 0.2337, 0.9882, 0.3371], ["O", 0.407, 0.1631, 0.7331], ["O", 0.8842, 0.6554, 0.3295], ["O", 0.4981, 0.9382, 0.3532], ["O", 0.6262, 0.5872, 0.2368], ["Sc", 0.029, 0.353, 0.6091], ["Tm", 0.1235, 0.8777, 0.2235], ["Sc", 0.9887, 0.4045, 0.138], ["N", 0.5143, 0.3787, 0.1312], ["N", 0.7318, 0.1232, 0.1185], ["O", 0.4354, 0.6691, 0.0197], ["Sc", 0.3585, 0.0839, 0.9098], ["Sc", 0.3136, 0.3685, 0.103], ["Sc", 0.3489, 0.9421, 0.4708], ["O", 0.4887, 0.6416, 0.7148], ["Sc", 0.1646, 0.6305, 0.6525], ["Sc", 0.2306, 0.3906, 0.3673], ["O", 0.4319, 0.9239, 0.8616], ["O", 0.2516, 0.243, 0.2494], ["N", 0.655, 0.1118, 0.5804], ["O", 0.0715, 0.4435, 0.2843], ["O", 0.5203, 0.4781, 0.8908], ["Sc", 0.7678, 0.5185, 0.3506], ["O", 0.2078, 0.8168, 0.0535], ["O", 0.0127, 0.711, 0.554], ["Sc", 0.8461, 0.8263, 0.3657], ["Sc", 0.5722, 0.5393, 0.0602], ["O", 0.0379, 0.0763, 0.5613], ["O", 0.7583, 0.7043, 0.7168], ["O", 0.6735, 0.7822, 0.4091], ["Sc", 0.366, 0.5959, 0.8601], ["Sc", 0.2703, 0.178, 0.6107], ["O", 0.7879, 0.472, 0.7539], ["Sc", 0.4883, 0.3092, 0.8138], ["O", 0.2573, 0.5079, 0.9848], ["N", 0.4317, 0.045, 0.0963], ["Sc", 0.5404, 0.2119, 0.0628], ["O", 0.8776, 0.261, 0.6237], ["O", 0.9313, 0.468, 0.4964], ["O", 0.1393, 0.2599, 0.74], ["O", 0.8141, 0.9096, 0.5627], ["Sc", 0.367, 0.1046, 0.271], ["Sc", 0.8844, 0.5953, 0.6196], ["O", 0.8212, 0.4048, 0.2042], ["Tm", 0.5354, 0.2328, 0.4873], ["O", 0.291, 0.4829, 0.7301], ["N", 0.6722, 0.3583, 0.4098], ["Tm", 0.7651, 0.8107, 0.0133], ["Tm", 0.6023, 0.7054, 0.5686], ["Sc", 0.0384, 0.5893, 0.3882], ["O", 0.0009, 0.503, 0.9926], ["Sc", 0.9003, 0.579, 0.8782], ["Sc", 0.0673, 0.0846, 0.7504], ["N", 0.4706, 0.6218, 0.4453], ["O", 0.1511, 0.2741, 0.4898], ["O", 0.3713, 0.7627, 0.2314], ["O", 0.3763, 0.1258, 0.4736], ["O", 0.028, 0.9059, 0.7356], ["Sc", 0.4194, 0.8557, 0.0554], ["O", 0.597, 0.8396, 0.1271], ["Sc", 0.6041, 0.0072, 0.2114], ["Sc", 0.2989, 0.6726, 0.3929], ["O", 0.3936, 0.3711, 0.4625], ["Sc", 0.3455, 0.8423, 0.7078], ["N", 0.7384, 0.946, 0.8597], ["Sc", 0.0949, 0.1397, 0.0148], ["O", 0.9966, 0.93, 0.3752], ["O", 0.868, 0.8633, 0.1696], ["O", 0.1445, 0.6948, 0.2794], ["Sc", 0.4137, 0.4998, 0.5893], ["O", 0.5538, 0.3845, 0.6518], ["O", 0.1223, 0.3109, 0.0354], ["Sc", 0.2692, 0.6395, 0.1298], ["O", 0.5111, 0.8886, 0.6106], ["O", 0.2032, 0.5397, 0.4885], ["O", 0.7238, 0.5598, 0.5333], ["N", 0.6026, 0.1886, 0.8837], ["Tm", 0.848, 0.1044, 0.5145], ["O", 0.0497, 0.0619, 0.1657], ["N", 0.3193, 0.5025, 0.2412], ["Sc", 0.847, 0.8597, 0.7402], ["O", 0.9007, 0.1817, 0.3358], ["O", 0.7464, 0.9994, 0.342], ["Sc", 0.0888, 0.8913, 0.5493], ["O", 0.5482, 0.1731, 0.289], ["O", 0.9354, 0.7588, 0.9056], ["N", 0.2356, 0.7281, 0.8012], ["Sc", 0.5426, 0.743, 0.2897], ["O", 0.1829, 0.0306, 0.8989], ["Tm", 0.777, 0.1221, 0.9292], ["Sc", 0.7359, 0.3788, 0.5931], ["O", 0.9649, 0.1359, 0.8945]]}, "structure_after_r2scan": {"lattice_angstrom": [[11.151, 0.255, -0.048], [0.255, 11.365, -0.038], [-0.048, -0.038, 10.92]], "sites_fractional": [["Sc", 0.6319, 0.9528, 0.4845], ["Sc", 0.1112, 0.8263, 0.8937], ["Sc", 0.7369, 0.2623, 0.2588], ["Tm", 0.5029, 0.4609, 0.3203], ["O", 0.25, 0.0106, 0.6522], ["Sc", 0.142, 0.4212, 0.8669], ["Tm", 0.5731, 0.0308, 0.7523], ["Sc", 0.8731, 0.0307, 0.2146], ["N", 0.0308, 0.5175, 0.7346], ["O", 0.3755, 0.262, 0.9643], ["O", 0.7217, 0.6178, 0.9608], ["Tm", 0.0923, 0.1394, 0.3656], ["N", 0.2513, 0.7978, 0.5384], ["Sc", 0.647, 0.5665, 0.7986], ["N", 0.2335, 0.0017, 0.3382], ["O", 0.4112, 0.1685, 0.7366], ["O", 0.8804, 0.6509, 0.3278], ["O", 0.4965, 0.9417, 0.3516], ["O", 0.6257, 0.5873, 0.2394], ["Sc", 0.0244, 0.351, 0.6095], ["Tm", 0.1375, 0.8808, 0.228], ["Sc", 0.9938, 0.4082, 0.1343], ["N", 0.5255, 0.378, 0.1329], ["N", 0.7319, 0.1175, 0.1199], ["O", 0.4346, 0.6669, 0.0256], ["Sc", 0.3566, 0.089, 0.9137], ["Sc", 0.3154, 0.3714, 0.1057], ["Sc", 0.3463, 0.9484, 0.4737], ["O", 0.4862, 0.6428, 0.7181], ["Sc", 0.1593, 0.628, 0.656], ["Sc", 0.2343, 0.3935, 0.3709], ["O", 0.4272, 0.9248, 0.8638], ["O", 0.2577, 0.2515, 0.2475], ["N", 0.6526, 0.1036, 0.5833], ["O", 0.0753, 0.4474, 0.2834], ["O", 0.5247, 0.4789, 0.8908], ["Sc", 0.7755, 0.5127, 0.3482], ["O", 0.2115, 0.8191, 0.0515], ["O", 0.0087, 0.7081, 0.5557], ["Sc", 0.8432, 0.8217, 0.362], ["Sc", 0.577, 0.5354, 0.0625], ["O", 0.037, 0.0737, 0.5548], ["O", 0.7571, 0.7035, 0.7153], ["O", 0.6709, 0.7817, 0.4112], ["Sc", 0.3661, 0.5954, 0.8634], ["Sc", 0.2748, 0.1826, 0.6156], ["O", 0.7931, 0.475, 0.751], ["Sc", 0.4904, 0.3108, 0.8181], ["O", 0.2583, 0.5083, 0.9869], ["N", 0.4298, 0.044, 0.0947], ["Sc", 0.5401, 0.2104, 0.068], ["O", 0.8758, 0.2617, 0.6169], ["O", 0.9329, 0.4682, 0.4905], ["O", 0.1394, 0.26, 0.7412], ["O", 0.8237, 0.907, 0.5602], ["Sc", 0.3671, 0.1068, 0.2727], ["Sc", 0.8813, 0.593, 0.614], ["O", 0.8268, 0.3999, 0.1993], ["Tm", 0.5372, 0.2303, 0.4842], ["O", 0.2931, 0.4835, 0.7331], ["N", 0.6756, 0.3545, 0.4079], ["Tm", 0.7582, 0.8062, 0.0106], ["Tm", 0.5986, 0.7058, 0.5711], ["Sc", 0.0412, 0.5931, 0.3846], ["O", 0.0062, 0.507, 0.9911], ["Sc", 0.9022, 0.5808, 0.8749], ["Sc", 0.0753, 0.0815, 0.7459], ["N", 0.4687, 0.6226, 0.4491], ["O", 0.1507, 0.278, 0.49], ["O", 0.363, 0.7675, 0.2407], ["O", 0.3799, 0.1279, 0.4757], ["O", 0.0297, 0.9087, 0.7361], ["Sc", 0.414, 0.8582, 0.0492], ["O", 0.5904, 0.8376, 0.1252], ["Sc", 0.6042, 0.004, 0.2098], ["Sc", 0.2976, 0.6759, 0.3966], ["O", 0.3968, 0.3738, 0.4652], ["Sc", 0.342, 0.8421, 0.7095], ["N", 0.7372, 0.9423, 0.8583], ["Sc", 0.0893, 0.1413, 0.0141], ["O", 0.9956, 0.9171, 0.3691], ["O", 0.8538, 0.8598, 0.168], ["O", 0.1425, 0.6951, 0.2764], ["Sc", 0.4161, 0.5004, 0.5933], ["O", 0.5575, 0.3841, 0.6538], ["O", 0.1214, 0.3098, 0.0324], ["Sc", 0.2704, 0.6404, 0.1307], ["O", 0.5069, 0.8882, 0.6105], ["O", 0.2059, 0.5459, 0.4899], ["O", 0.7203, 0.5566, 0.5295], ["N", 0.6033, 0.1875, 0.8863], ["Tm", 0.8425, 0.1006, 0.5144], ["O", 0.0462, 0.0565, 0.1625], ["N", 0.3205, 0.5041, 0.2431], ["Sc", 0.8498, 0.8542, 0.7395], ["O", 0.8949, 0.1735, 0.3352], ["O", 0.7444, 0.9945, 0.3446], ["Sc", 0.0763, 0.8866, 0.5445], ["O", 0.5475, 0.1704, 0.2855], ["O", 0.936, 0.7568, 0.9], ["N", 0.2351, 0.7281, 0.8008], ["Sc", 0.5396, 0.7453, 0.2881], ["O", 0.1856, 0.0353, 0.9035], ["Tm", 0.7791, 0.1156, 0.927], ["Sc", 0.7346, 0.3811, 0.592], ["O", 0.9647, 0.1355, 0.8878]]}, "run_times": ["r²SCAN and HSE06 on the channel's crystal in our DFT code (4 atoms): 11 s on 16 vCPUs (Intel Xeon).", "melt, quench and vibrations of the glass with PET-MAD, 6 runs (106 atoms): 1,143 to 3,669 s each on 4 vCPUs (AMD EPYC, Intel Xeon).", "r²SCAN relaxation of the glass in our DFT code, 6 runs (106 atoms): 164 to 785 s each on 16 vCPUs (AMD EPYC, Intel Xeon).", "levels of the glass in our DFT code, once with HSE06 and twice with dielectric-dependent PBE0, 6 runs (106 atoms): 257 to 452 s each on 16 vCPUs (AMD EPYC, Intel Xeon).", "melt and quench of the insulator on the channel with PET-MAD, 10 runs (292 atoms): 917 to 1,839 s each on 16 vCPUs (AMD EPYC, Intel Xeon).", "r²SCAN relaxation of the stack in our DFT code, 10 runs (382 atoms): 399 to 797 s each on 16 vCPUs (AMD EPYC, Intel Xeon)."]}